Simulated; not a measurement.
{"formula": "CuGaSe2", "space_group": "I-42d", "property": "the gap and the moments in a hybrid functional", "method": {"name": "a hybrid functional, starting from the crystal as relaxed in r²SCAN", "program": "dft", "settings": {"hybrid": "r2SCAN0"}, "run_in": "r²SCAN0", "as_run": ["The DFT code calculated the crystal as relaxed in r²SCAN, with no atom moved, in r²SCAN0, which has 25% exact exchange at every range, with the rest of exchange and correlation from r²SCAN."], "in_general": "Bands and any moments are made self-consistent in the hybrid from the ground state's magnetic order, with atoms held and without spin–orbit coupling. The less a crystal screens, the more exact exchange it needs. In our tests against 125 nonmagnetic solids' measured gaps, HSE06 was mostly nearer where PBE0 gave under 5 eV, which averaged 0.5 too wide. PBE0 was nearer above. Beyond 6.5 eV both fell short. The DFT code gives the levels and the moments, and our own scripts find the band edges among them."}, "notes": ["The DFT code calculated the crystal as relaxed in r²SCAN, with no atom moved, in r²SCAN0, which has 25% exact exchange at every range, with the rest of exchange and correlation from r²SCAN."], "values": {"band_gap_by_r²SCAN0_in_eV": 2.24}, "structure": {"cell": {"a": 5.608, "c": 11.097}, "sites": [["Cu", "4a", 0, 0, 0], ["Ga", "4b", 0, 0, 0.5], ["Se", "8d", 0.2464, 0.25, 0.125]], "relaxed_in": "r²SCAN", "starting_structure": "a measured one from the Crystallography Open Database"}, "notes_on_the_results": {"notes": ["Band gap (r²SCAN0): 2.24 eV, direct, at Γ. r²SCAN's own gap is 0.57 eV, and direct."]}, "run_times": {"this_calculation": ["r²SCAN0 single point (8 atoms, 5×5×5 k-mesh): 44 s on 16 vCPUs (AMD EPYC).", "r²SCAN0 single point with band energies (8 atoms, 5×5×5 k-mesh, bands at 1 k-point): 1.7 min on 16 vCPUs (Intel Xeon).", "Together these used 39 vCPU-minutes."]}}